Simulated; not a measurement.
{"material": "Ag on GaN(000-1)", "family": "contacts to nitride semiconductors", "design": {"semiconductor": "GaN", "face": "(000-1)", "contact": "Ag"}, "name": "Ag on GaN(000-1)", "semiconductor": "GaN", "semiconductor_face": "(000-1)", "contact": "Ag", "contact_structure": "fcc", "contact_space_group": "Fm-3m", "spin": "none, so any magnetic order is left out", "terminating_element": null, "segregated_element": null, "method": "Periodic cells of alternating semiconductor and contact, each with two interfaces and its own orientation of the contact, which takes the strain. The learned potential PET-MAD chose each cell's endings and arrangement. Our DFT code then relaxed all but the semiconductor's middle in r²SCAN (PAW, 480 eV). A barrier joins r²SCAN's Fermi level to the bulk's HSE06 band edges through the electrostatic potential in that middle, with spin–orbit coupling in the valence edge. It is the named face's, and the interface energy is the mean of that face's and the opposite one's. The interface energy is against the bulk semiconductor and the strained contact, whose strain energy is the learned potential's, at the chemical potentials given, which are in the middle of any range that is left free, and against the pure element for any added atoms. That with no reservoir has each cell at the potentials that favour it least, of those that the two crystals allow. A relaxation has settled once its forces are under 0.12 eV/Å and the next step promises under 0.03 eV, or once they are under 0.35 eV/Å and two steps have gained under 0.03 eV.", "check_against_measurements": {"summary": "This method failed its comparison with measurements on such contacts. Against published electron barriers of 13 contacts on GaN and AlN, it was 1.16 eV off (root mean square), though studies of n-type and p-type layers differ by more than that among themselves. Within one study, the difference between two contacts was 1.00 eV off, which is worse than the 0.42 eV of predicting none. AlGaN₂, BN, most compounds and interface energies are unchecked. That comparison came before the search was made to favour stoichiometric faces, and a rerun of most of its cases was still worse than predicting none. The calculated gaps of GaN and AlN are 3.15 and 5.61 eV, against a measured 3.43 (Liu et al., MRS Proceedings) and 6.02 (Physical Review B 82, 075208, 2010). So these values are this method's, and aren't known to be a real contact's.", "properties": {}}, "notes": ["on this polar face the barrier is rough, as the potential's slope in the semiconductor's middle is followed in a straight line to the face", "every interface is clean and at 0 K; the search lets the outer 3 to 4 Å of each crystal mix, which for a reactive metal can take up most or all of the contact, as that may be only 11 Å thick", "the search is short and can miss the lowest arrangement, and the barriers have no image lowering or band bending", "the k-mesh is shifted to leave out the zone's centre, so states at a band's very edge aren't sampled; a negative barrier means that the Fermi level lies in the band, and its size is rough", "VASP supplied the band edges' small steps from the k-mesh to the true extrema, and the spin–orbit shift", "in choosing the cells, any more or less N than a stoichiometric face has was priced at whichever end of the semiconductor's range of chemical potentials favours it least", "the search could add or remove outer atoms, so the element that meets the contact needn't be the one that usually ends this face"], "caution": "Some of these results are doubtful; see the notes after them.", "electron_barrier_eV": 3.09, "hole_barrier_eV": 0.06, "hse06_band_gap_eV": 3.15, "interface_energy_J_per_m2": 1.68, "interface_energy_with_no_reservoir_J_per_m2": 1.68, "values_are": "means over the cells", "cells_without_a_result": 0, "barrier_standard_error_eV": 0.14, "barrier_standard_error_is": "from the 0.27 eV by which such a contact's cells usually scatter", "chemical_potentials_against_the_elements_eV": {"Ga": -0.65, "N": -0.65, "Ag": 0.0}, "cells": [{"contact_face": "(111)", "contact_strains_percent": [-3.1, -3.1], "area_angstrom2": 61.6, "formula": "Ag52Ga63N63", "electron_barrier_eV": 3.07, "hole_barrier_eV": 0.08, "interface_energy_J_per_m2": 1.67, "rough_electron_barrier_at_the_opposite_face_eV": 0.87, "k_mesh": [4, 4, 1], "largest_force_eV_per_angstrom": 0.057, "relaxation_settled": true, "thickest_mixed_layer_angstrom": 0.0, "contact_atoms": 52, "contact_atoms_over_3.6_angstrom_from_the_semiconductors": 36, "structure_from_the_learned_potential": {"lattice_angstrom": [[6.377, 5.523, 0.0], [-7.971, 2.761, 0.0], [0.577, 0.216, 38.207]], "species": ["Ag", "Ag", "Ag", "Ag", "Ag", "Ag", "Ag", "Ag", "Ag", "Ag", "Ag", "Ag", "Ag", "Ag", "Ag", "Ag", "Ag", "Ag", "Ga", "Ga", "Ga", "Ga", "Ga", "Ga", "Ga", "N", "N", "N", "N", "N", "N", "N", "Ga", "Ga", "Ga", "Ga", "Ga", "Ga", "Ga", "N", "N", "N", "N", "N", "N", "N", "Ga", "Ga", "Ga", "Ga", "Ga", "Ga", "Ga", "N", "N", "N", "N", "N", "N", "N", "Ga", "Ga", "Ga", "Ga", "Ga", "Ga", "Ga", "N", "N", "N", "N", "N", "N", "N", "Ga", "Ga", "Ga", "Ga", "Ga", "Ga", "Ga", "N", "N", "N", "N", "N", "N", "N", "Ga", "Ga", "Ga", "Ga", "Ga", "Ga", "Ga", "N", "N", "N", "N", "N", "N", "N", "Ga", "Ga", "Ga", "Ga", "Ga", "Ga", "Ga", "N", "N", "N", "N", "N", "N", "N", "Ga", "Ga", "Ga", "Ga", "Ga", "Ga", "Ga", "N", "N", "N", "N", "N", "N", "N", "Ga", "Ga", "Ga", "Ga", "Ga", "Ga", "Ga", "N", "N", "N", "N", "N", "N", "N", "Ag", "Ag", "Ag", "Ag", "Ag", "Ag", "Ag", "Ag", "Ag", "Ag", "Ag", "Ag", "Ag", "Ag", "Ag", "Ag", "Ag", "Ag", "Ag", "Ag", "Ag", "Ag", "Ag", "Ag", "Ag", "Ag", "Ag", "Ag", "Ag", "Ag", "Ag", "Ag", "Ag", "Ag"], "cartesian_positions_angstrom": [[-3.755, 3.426, -15.67], [3.684, 3.434, -15.685], [1.552, 1.588, -15.676], [0.491, 7.103, -15.646], [1.023, 4.355, -15.664], [-1.622, 5.273, -15.65], [5.812, 5.268, -15.616], [3.148, 6.188, -15.62], [-1.097, 2.512, -15.615], [-3.231, 4.961, -13.255], [2.09, 3.119, -13.254], [-5.353, 3.126, -13.241], [4.222, 4.952, -13.167], [-2.711, 2.195, -13.154], [-0.038, 1.294, -13.145], [-0.584, 4.048, -13.124], [-1.092, 6.813, -13.119], [1.555, 5.866, -13.118], [0.001, 5.518, -10.742], [-1.587, 2.753, -10.732], [-0.003, -0.003, -10.727], [3.189, 5.524, -10.724], [-4.768, 2.756, -10.707], [1.589, 2.747, -10.704], [-3.19, 5.529, -10.702], [1.594, 6.437, -10.064], [-0.0, 3.677, -10.063], [-1.59, 6.441, -10.066], [3.183, 3.681, -10.058], [-6.374, 3.67, -10.058], [-3.18, 3.681, -10.058], [-1.594, 0.916, -10.05], [-0.002, 3.679, -8.088], [1.594, 6.437, -8.088], [-1.592, 6.441, -8.089], [-1.594, 0.917, -8.085], [-3.185, 3.679, -8.086], [3.186, 3.68, -8.085], [-6.376, 3.676, -8.085], [-3.188, 5.521, -7.472], [1.592, 2.756, -7.47], [-4.781, 2.756, -7.471], [-0.0, 5.519, -7.47], [0.0, -0.004, -7.467], [3.188, 5.519, -7.468], [-1.594, 2.758, -7.466], [-4.782, 2.76, -5.503], [-3.187, 5.522, -5.503], [-1.593, 2.76, -5.501], [0.001, 5.522, -5.503], [0.001, -0.001, -5.502], [1.595, 2.76, -5.503], [3.189, 5.522, -5.502], [-6.376, 3.68, -4.879], [3.189, 3.68, -4.879], [-3.188, 3.68, -4.879], [-1.594, 6.441, -4.878], [-1.594, 0.919, -4.878], [0.001, 3.68, -4.878], [1.594, 6.442, -4.878], [-6.377, 3.682, -2.917], [3.188, 3.682, -2.917], [-3.188, 3.682, -2.917], [-1.594, 6.443, -2.917], [-1.594, 0.92, -2.917], [0.0, 3.682, -2.917], [1.594, 6.443, -2.917], [-4.783, 2.761, -2.277], [-3.188, 5.522, -2.277], [-1.594, 2.761, -2.277], [0.0, 5.522, -2.277], [0.0, 0.0, -2.277], [1.594, 2.761, -2.277], [3.188, 5.522, -2.277], [-4.783, 2.761, -0.32], [-3.188, 5.522, -0.32], [-1.594, 2.761, -0.32], [0.0, 5.522, -0.32], [0.0, 0.0, -0.32], [1.594, 2.761, -0.32], [3.188, 5.522, -0.32], [-6.377, 3.682, 0.32], [3.188, 3.682, 0.32], [-3.188, 3.682, 0.32], [-1.594, 6.443, 0.32], [-1.594, 0.92, 0.32], [0.0, 3.682, 0.32], [1.594, 6.443, 0.32], [-6.377, 3.682, 2.277], [3.188, 3.682, 2.277], [-3.188, 3.682, 2.277], [-1.594, 6.443, 2.277], [-1.594, 0.92, 2.277], [0.0, 3.682, 2.277], [1.594, 6.443, 2.277], [-4.783, 2.761, 2.917], [-3.188, 5.522, 2.917], [-1.594, 2.761, 2.917], [0.0, 5.522, 2.917], [0.0, 0.0, 2.917], [1.594, 2.761, 2.917], [3.188, 5.522, 2.917], [-4.782, 2.763, 4.882], [-3.188, 5.525, 4.882], [-1.593, 2.763, 4.882], [0.001, 5.525, 4.881], [0.001, 0.002, 4.881], [1.595, 2.764, 4.881], [3.188, 5.525, 4.881], [-6.377, 3.684, 5.499], [3.188, 3.684, 5.501], [-3.188, 3.683, 5.499], [-1.594, 6.445, 5.499], [-1.595, 0.921, 5.499], [0.0, 3.684, 5.501], [1.594, 6.444, 5.502], [-1.594, 0.924, 7.473], [-1.593, 6.446, 7.473], [-6.377, 3.685, 7.473], [3.185, 3.685, 7.477], [-3.188, 3.684, 7.473], [1.596, 6.443, 7.478], [0.002, 3.688, 7.478], [-3.19, 5.527, 8.072], [-4.784, 2.762, 8.074], [-1.593, 2.765, 8.075], [-0.001, 0.003, 8.074], [3.191, 5.524, 8.086], [1.591, 2.762, 8.086], [-0.001, 5.528, 8.087], [-3.193, 5.529, 10.06], [-4.781, 2.759, 10.063], [-1.589, 2.77, 10.064], [0.0, 0.004, 10.062], [3.198, 5.524, 10.082], [1.588, 2.759, 10.083], [-0.0, 5.536, 10.085], [-3.189, 3.687, 10.603], [-6.374, 3.674, 10.632], [3.184, 3.679, 10.633], [-1.605, 6.45, 10.632], [-1.585, 0.932, 10.634], [-0.003, 3.692, 10.637], [1.603, 6.446, 10.637], [-3.206, 3.715, 12.762], [-6.343, 3.425, 12.8], [-1.843, 6.535, 12.8], [3.016, 3.557, 12.803], [-1.397, 1.102, 12.804], [1.818, 6.363, 12.806], [-0.032, 3.902, 12.807], [-1.582, 8.256, 15.102], [1.608, 4.573, 15.107], [-1.011, 5.439, 15.189], [-5.802, 4.632, 15.201], [3.669, 6.399, 15.205], [-3.637, 6.405, 15.208], [-0.549, 2.674, 15.212], [-5.336, 1.869, 15.217], [-3.17, 3.64, 15.412], [-4.787, 3.341, 17.725], [0.547, 1.493, 17.646], [-0.528, 7.023, 17.637], [-2.104, 2.404, 17.735], [4.801, 5.19, 17.644], [-2.633, 5.195, 17.72], [2.128, 6.102, 17.64], [2.674, 3.351, 17.635], [0.017, 4.253, 17.635], [-6.373, 3.028, 20.119], [-1.048, 1.189, 20.144], [-2.112, 6.721, 20.114], [-3.711, 2.105, 20.132], [3.198, 4.877, 20.09], [-4.244, 4.876, 20.11], [0.541, 5.793, 20.088], [1.072, 3.032, 20.091], [-1.576, 3.954, 20.132]]}, "structure_relaxed_in_r2scan": {"lattice_angstrom": [[6.377, 5.523, 0.0], [-7.971, 2.761, 0.0], [0.658, 0.236, 38.139]], "species": ["Ag", "Ag", "Ag", "Ag", "Ag", "Ag", "Ag", "Ag", "Ag", "Ag", "Ag", "Ag", "Ag", "Ag", "Ag", "Ag", "Ag", "Ag", "Ga", "Ga", "Ga", "Ga", "Ga", "Ga", "Ga", "N", "N", "N", "N", "N", "N", "N", "Ga", "Ga", "Ga", "Ga", "Ga", "Ga", "Ga", "N", "N", "N", "N", "N", "N", "N", "Ga", "Ga", "Ga", "Ga", "Ga", "Ga", "Ga", "N", "N", "N", "N", "N", "N", "N", "Ga", "Ga", "Ga", "Ga", "Ga", "Ga", "Ga", "N", "N", "N", "N", "N", "N", "N", "Ga", "Ga", "Ga", "Ga", "Ga", "Ga", "Ga", "N", "N", "N", "N", "N", "N", "N", "Ga", "Ga", "Ga", "Ga", "Ga", "Ga", "Ga", "N", "N", "N", "N", "N", "N", "N", "Ga", "Ga", "Ga", "Ga", "Ga", "Ga", "Ga", "N", "N", "N", "N", "N", "N", "N", "Ga", "Ga", "Ga", "Ga", "Ga", "Ga", "Ga", "N", "N", "N", "N", "N", "N", "N", "Ga", "Ga", "Ga", "Ga", "Ga", "Ga", "Ga", "N", "N", "N", "N", "N", "N", "N", "Ag", "Ag", "Ag", "Ag", "Ag", "Ag", "Ag", "Ag", "Ag", "Ag", "Ag", "Ag", "Ag", "Ag", "Ag", "Ag", "Ag", "Ag", "Ag", "Ag", "Ag", "Ag", "Ag", "Ag", "Ag", "Ag", "Ag", "Ag", "Ag", "Ag", "Ag", "Ag", "Ag", "Ag"], "cartesian_positions_angstrom": [[-3.772, 3.416, -15.655], [3.666, 3.427, -15.676], [1.531, 1.591, -15.655], [0.471, 7.102, -15.628], [1.0, 4.355, -15.65], [-1.646, 5.276, -15.648], [5.796, 5.271, -15.598], [3.132, 6.178, -15.608], [-1.116, 2.515, -15.603], [-3.196, 4.934, -13.257], [2.118, 3.134, -13.254], [-5.342, 3.137, -13.241], [4.257, 4.926, -13.152], [-2.68, 2.173, -13.152], [-0.012, 1.29, -13.14], [-0.547, 4.039, -13.122], [-1.07, 6.796, -13.117], [1.584, 5.888, -13.111], [-0.005, 5.518, -10.759], [-1.585, 2.756, -10.747], [-0.005, -0.011, -10.751], [3.184, 5.527, -10.742], [-4.771, 2.75, -10.708], [1.587, 2.746, -10.706], [-3.191, 5.535, -10.71], [1.589, 6.435, -10.062], [-0.002, 3.681, -10.064], [-1.591, 6.442, -10.06], [3.181, 3.685, -10.064], [-6.378, 3.67, -10.064], [-3.183, 3.683, -10.07], [-1.594, 0.918, -10.064], [-0.004, 3.684, -8.092], [1.593, 6.438, -8.091], [-1.591, 6.446, -8.091], [-1.594, 0.921, -8.097], [-3.187, 3.682, -8.094], [3.186, 3.685, -8.092], [-6.38, 3.679, -8.091], [-3.189, 5.524, -7.474], [1.592, 2.761, -7.473], [-4.782, 2.76, -7.474], [-0.001, 5.522, -7.467], [-0.001, 0.001, -7.467], [3.189, 5.524, -7.469], [-1.595, 2.761, -7.47], [-4.782, 2.761, -5.504], [-3.189, 5.523, -5.505], [-1.595, 2.761, -5.504], [-0.0, 5.523, -5.501], [-0.001, 0.001, -5.502], [1.593, 2.761, -5.504], [3.189, 5.523, -5.503], [-6.376, 3.682, -4.884], [3.188, 3.682, -4.884], [-3.189, 3.683, -4.884], [-1.595, 6.444, -4.882], [-1.594, 0.921, -4.882], [-0.0, 3.682, -4.883], [1.594, 6.444, -4.883], [-6.377, 3.682, -2.917], [3.188, 3.682, -2.917], [-3.188, 3.682, -2.917], [-1.594, 6.443, -2.917], [-1.594, 0.92, -2.917], [0.0, 3.682, -2.917], [1.594, 6.443, -2.917], [-4.783, 2.761, -2.277], [-3.188, 5.522, -2.277], [-1.594, 2.761, -2.277], [0.0, 5.522, -2.277], [0.0, 0.0, -2.277], [1.594, 2.761, -2.277], [3.188, 5.522, -2.277], [-4.783, 2.761, -0.32], [-3.188, 5.522, -0.32], [-1.594, 2.761, -0.32], [0.0, 5.522, -0.32], [0.0, 0.0, -0.32], [1.594, 2.761, -0.32], [3.188, 5.522, -0.32], [-6.377, 3.682, 0.32], [3.188, 3.682, 0.32], [-3.188, 3.682, 0.32], [-1.594, 6.443, 0.32], [-1.594, 0.92, 0.32], [0.0, 3.682, 0.32], [1.594, 6.443, 0.32], [-6.377, 3.682, 2.277], [3.188, 3.682, 2.277], [-3.188, 3.682, 2.277], [-1.594, 6.443, 2.277], [-1.594, 0.92, 2.277], [0.0, 3.682, 2.277], [1.594, 6.443, 2.277], [-4.783, 2.761, 2.917], [-3.188, 5.522, 2.917], [-1.594, 2.761, 2.917], [0.0, 5.522, 2.917], [0.0, 0.0, 2.917], [1.594, 2.761, 2.917], [3.188, 5.522, 2.917], [-4.782, 2.761, 4.882], [-3.189, 5.524, 4.882], [-1.593, 2.762, 4.881], [0.001, 5.523, 4.881], [0.0, 0.001, 4.881], [1.594, 2.762, 4.88], [3.189, 5.523, 4.881], [-6.376, 3.683, 5.502], [3.187, 3.682, 5.505], [-3.188, 3.682, 5.501], [-1.593, 6.443, 5.502], [-1.594, 0.921, 5.502], [0.001, 3.683, 5.506], [1.595, 6.442, 5.505], [-1.594, 0.921, 7.469], [-1.593, 6.443, 7.469], [-6.376, 3.683, 7.469], [3.185, 3.683, 7.473], [-3.188, 3.682, 7.468], [1.596, 6.44, 7.474], [0.002, 3.685, 7.475], [-3.19, 5.524, 8.081], [-4.782, 2.76, 8.082], [-1.592, 2.763, 8.083], [0.001, 0.001, 8.083], [3.192, 5.523, 8.096], [1.592, 2.76, 8.097], [0.0, 5.526, 8.098], [-3.192, 5.528, 10.056], [-4.778, 2.76, 10.059], [-1.591, 2.771, 10.061], [0.001, 0.004, 10.059], [3.2, 5.523, 10.081], [1.586, 2.759, 10.082], [0.001, 5.539, 10.084], [-3.188, 3.686, 10.616], [-6.373, 3.675, 10.65], [3.186, 3.679, 10.654], [-1.603, 6.45, 10.648], [-1.585, 0.932, 10.65], [-0.002, 3.692, 10.657], [1.604, 6.447, 10.655], [-3.208, 3.717, 12.768], [-6.318, 3.348, 12.797], [-1.918, 6.543, 12.796], [2.953, 3.493, 12.802], [-1.335, 1.14, 12.799], [1.904, 6.349, 12.803], [-0.06, 3.973, 12.808], [-1.595, 8.254, 15.116], [1.592, 4.578, 15.114], [-1.037, 5.443, 15.181], [-5.817, 4.626, 15.185], [3.664, 6.408, 15.181], [-3.658, 6.411, 15.198], [-0.556, 2.675, 15.204], [-5.347, 1.865, 15.201], [-3.185, 3.644, 15.416], [-4.798, 3.344, 17.709], [0.534, 1.496, 17.629], [-0.541, 7.024, 17.617], [-2.116, 2.401, 17.713], [4.785, 5.188, 17.619], [-2.644, 5.192, 17.706], [2.112, 6.106, 17.61], [2.66, 3.349, 17.61], [0.001, 4.256, 17.614], [-6.354, 3.046, 20.1], [-1.026, 1.193, 20.118], [-2.09, 6.73, 20.078], [-3.691, 2.117, 20.103], [3.217, 4.893, 20.053], [-4.223, 4.891, 20.083], [0.559, 5.81, 20.053], [1.092, 3.051, 20.065], [-1.553, 3.957, 20.102]]}}, {"contact_face": "(311)", "contact_strains_percent": [-0.7, -4.9], "area_angstrom2": 52.8, "formula": "Ag38Ga54N54", "electron_barrier_eV": 3.13, "hole_barrier_eV": 0.02, "interface_energy_J_per_m2": 1.78, "rough_electron_barrier_at_the_opposite_face_eV": 0.85, "k_mesh": [6, 4, 1], "largest_force_eV_per_angstrom": 0.034, "relaxation_settled": true, "thickest_mixed_layer_angstrom": 0.0, "contact_atoms": 38, "contact_atoms_over_3.6_angstrom_from_the_semiconductors": 24, "structure_from_the_learned_potential": {"lattice_angstrom": [[4.783, 2.761, 0.0], [-4.783, 8.284, 0.0], [2.348, -0.475, 36.176]], "species": ["Ag", "Ag", "Ag", "Ag", "Ag", "Ag", "Ag", "Ag", "Ag", "Ag", "Ag", "Ag", "Ga", "Ga", "Ga", "Ga", "Ga", "Ga", "N", "N", "N", "N", "N", "N", "Ga", "Ga", "Ga", "Ga", "Ga", "Ga", "N", "N", "N", "N", "N", "N", "Ga", "Ga", "Ga", "Ga", "Ga", "Ga", "N", "N", "N", "N", "N", "N", "Ga", "Ga", "Ga", "Ga", "Ga", "Ga", "N", "N", "N", "N", "N", "N", "Ga", "Ga", "Ga", "Ga", "Ga", "Ga", "N", "N", "N", "N", "N", "N", "Ga", "Ga", "Ga", "Ga", "Ga", "Ga", "N", "N", "N", "N", "N", "N", "Ga", "Ga", "Ga", "Ga", "Ga", "Ga", "N", "N", "N", "N", "N", "N", "Ga", "Ga", "Ga", "Ga", "Ga", "Ga", "N", "N", "N", "N", "N", "N", "Ga", "Ga", "Ga", "Ga", "Ga", "Ga", "N", "N", "N", "N", "N", "N", "Ag", "Ag", "Ag", "Ag", "Ag", "Ag", "Ag", "Ag", "Ag", "Ag", "Ag", "Ag", "Ag", "Ag", "Ag", "Ag", "Ag", "Ag", "Ag", "Ag", "Ag", "Ag", "Ag", "Ag", "Ag", "Ag"], "cartesian_positions_angstrom": [[1.228, 9.008, -15.422], [-1.174, 7.645, -15.423], [-1.173, 2.123, -15.422], [1.228, 3.486, -15.423], [-2.36, 4.195, -13.505], [0.03, 5.574, -13.486], [-2.36, 9.718, -13.506], [-4.753, 8.335, -13.486], [2.412, 4.192, -12.938], [0.023, 2.807, -12.934], [0.023, 8.33, -12.934], [-2.371, 6.954, -12.937], [-4.774, 8.282, -10.756], [1.598, 2.758, -10.709], [0.008, 5.521, -10.757], [-1.592, 2.759, -10.698], [-1.592, 8.282, -10.698], [1.597, 8.28, -10.709], [1.596, 6.441, -10.075], [-0.001, 3.689, -10.052], [1.596, 0.919, -10.075], [3.198, 3.667, -10.055], [-1.584, 6.428, -10.055], [-0.002, 9.212, -10.052], [3.191, 3.674, -8.082], [1.593, 0.917, -8.095], [-0.001, 3.683, -8.081], [1.593, 6.439, -8.095], [-0.001, 9.205, -8.081], [-1.591, 6.435, -8.083], [-1.596, 2.757, -7.473], [1.593, 8.279, -7.472], [1.593, 2.756, -7.472], [-1.596, 8.28, -7.473], [0.003, 5.521, -7.465], [0.003, -0.002, -7.466], [1.595, 8.282, -5.504], [-1.594, 8.283, -5.505], [3.188, 5.522, -5.505], [0.002, 5.522, -5.5], [0.002, 0.0, -5.5], [1.595, 2.76, -5.504], [-0.0, 9.203, -4.88], [-3.188, 9.203, -4.879], [1.595, 6.442, -4.878], [-1.594, 6.442, -4.88], [3.188, 3.68, -4.88], [0.0, 3.68, -4.88], [0.0, 9.204, -2.917], [-3.188, 9.204, -2.917], [1.594, 6.443, -2.917], [-1.594, 6.443, -2.917], [3.188, 3.682, -2.917], [0.0, 3.682, -2.917], [1.594, 8.284, -2.277], [-1.594, 8.284, -2.277], [3.188, 5.522, -2.277], [0.0, 5.522, -2.277], [0.0, 0.0, -2.277], [1.594, 2.761, -2.277], [1.594, 8.284, -0.32], [-1.594, 8.284, -0.32], [3.188, 5.522, -0.32], [0.0, 5.522, -0.32], [0.0, 0.0, -0.32], [1.594, 2.761, -0.32], [0.0, 9.204, 0.32], [-3.188, 9.204, 0.32], [1.594, 6.443, 0.32], [-1.594, 6.443, 0.32], [3.188, 3.682, 0.32], [0.0, 3.682, 0.32], [0.0, 9.204, 2.277], [-3.188, 9.204, 2.277], [1.594, 6.443, 2.277], [-1.594, 6.443, 2.277], [3.188, 3.682, 2.277], [0.0, 3.682, 2.277], [1.594, 8.284, 2.917], [-1.594, 8.284, 2.917], [3.188, 5.522, 2.917], [0.0, 5.522, 2.917], [0.0, 0.0, 2.917], [1.594, 2.761, 2.917], [1.593, 8.288, 4.882], [-1.591, 8.288, 4.882], [3.191, 5.526, 4.882], [-0.0, 5.522, 4.882], [0.001, 0.0, 4.882], [1.593, 2.765, 4.882], [-0.0, 9.207, 5.51], [-3.188, 9.206, 5.496], [1.594, 6.444, 5.494], [-1.594, 6.446, 5.495], [3.189, 3.684, 5.495], [-0.0, 3.683, 5.508], [-1.594, 6.446, 7.466], [1.594, 0.923, 7.467], [3.188, 3.686, 7.467], [1.596, 6.445, 7.466], [-0.001, 9.207, 7.492], [-0.0, 3.685, 7.491], [-1.604, 8.282, 8.08], [-0.0, 5.536, 8.077], [1.602, 2.759, 8.076], [-3.181, 5.52, 8.076], [-0.002, 0.012, 8.077], [3.18, 5.521, 8.082], [-1.613, 8.277, 10.075], [1.614, 2.756, 10.066], [0.002, 5.547, 10.068], [-3.169, 5.518, 10.067], [0.002, 0.024, 10.07], [3.171, 5.516, 10.077], [-0.0, 9.207, 10.539], [0.001, 3.686, 10.539], [1.593, 0.927, 10.67], [-1.593, 6.444, 10.67], [1.593, 6.45, 10.67], [3.19, 3.683, 10.671], [0.028, 3.694, 12.659], [0.001, 9.192, 12.658], [-1.575, 6.416, 12.881], [1.563, 0.981, 12.88], [1.558, 6.503, 12.88], [3.208, 3.652, 12.882], [-1.228, 3.002, 14.932], [-3.581, 7.164, 14.941], [-1.231, 8.523, 14.945], [1.205, 4.404, 14.954], [-1.188, 5.741, 15.6], [1.165, 7.188, 15.594], [1.163, 1.664, 15.594], [3.594, 2.981, 15.602], [-0.016, 3.706, 17.445], [2.376, 5.09, 17.449], [-0.016, 9.229, 17.445], [-2.408, 7.85, 17.449], [2.374, 2.328, 18.213], [-0.016, 0.945, 18.215], [2.375, 7.851, 18.214], [-0.015, 6.468, 18.213], [1.185, 9.924, 20.015], [-1.214, 8.54, 20.008], [-1.214, 3.017, 20.009], [1.184, 4.401, 20.015]]}, "structure_relaxed_in_r2scan": {"lattice_angstrom": [[4.783, 2.761, 0.0], [-4.783, 8.284, 0.0], [2.357, -0.476, 36.141]], "species": ["Ag", "Ag", "Ag", "Ag", "Ag", "Ag", "Ag", "Ag", "Ag", "Ag", "Ag", "Ag", "Ga", "Ga", "Ga", "Ga", "Ga", "Ga", "N", "N", "N", "N", "N", "N", "Ga", "Ga", "Ga", "Ga", "Ga", "Ga", "N", "N", "N", "N", "N", "N", "Ga", "Ga", "Ga", "Ga", "Ga", "Ga", "N", "N", "N", "N", "N", "N", "Ga", "Ga", "Ga", "Ga", "Ga", "Ga", "N", "N", "N", "N", "N", "N", "Ga", "Ga", "Ga", "Ga", "Ga", "Ga", "N", "N", "N", "N", "N", "N", "Ga", "Ga", "Ga", "Ga", "Ga", "Ga", "N", "N", "N", "N", "N", "N", "Ga", "Ga", "Ga", "Ga", "Ga", "Ga", "N", "N", "N", "N", "N", "N", "Ga", "Ga", "Ga", "Ga", "Ga", "Ga", "N", "N", "N", "N", "N", "N", "Ga", "Ga", "Ga", "Ga", "Ga", "Ga", "N", "N", "N", "N", "N", "N", "Ag", "Ag", "Ag", "Ag", "Ag", "Ag", "Ag", "Ag", "Ag", "Ag", "Ag", "Ag", "Ag", "Ag", "Ag", "Ag", "Ag", "Ag", "Ag", "Ag", "Ag", "Ag", "Ag", "Ag", "Ag", "Ag"], "cartesian_positions_angstrom": [[1.216, 9.016, -15.417], [-1.178, 7.641, -15.416], [-1.178, 2.118, -15.416], [1.216, 3.494, -15.416], [-2.374, 4.189, -13.475], [0.018, 5.574, -13.503], [-2.373, 9.711, -13.475], [-4.765, 8.335, -13.503], [2.405, 4.184, -12.938], [0.012, 2.812, -12.937], [0.012, 8.335, -12.938], [-2.378, 6.945, -12.938], [-4.775, 8.283, -10.755], [1.598, 2.76, -10.731], [0.007, 5.522, -10.755], [-1.591, 2.761, -10.723], [-1.591, 8.284, -10.723], [1.598, 8.282, -10.731], [1.598, 6.443, -10.078], [0.001, 3.692, -10.054], [1.598, 0.921, -10.078], [3.201, 3.671, -10.057], [-1.582, 6.432, -10.057], [0.001, 9.215, -10.054], [3.193, 3.677, -8.089], [1.596, 0.92, -8.101], [0.001, 3.684, -8.087], [1.596, 6.442, -8.101], [0.001, 9.206, -8.087], [-1.59, 6.438, -8.089], [-1.595, 2.76, -7.472], [1.595, 8.281, -7.471], [1.595, 2.758, -7.471], [-1.595, 8.282, -7.472], [0.005, 5.523, -7.467], [0.005, 0.001, -7.467], [1.595, 8.282, -5.504], [-1.594, 8.283, -5.504], [3.188, 5.522, -5.504], [0.002, 5.523, -5.502], [0.002, 0.0, -5.502], [1.595, 2.76, -5.504], [0.001, 9.204, -4.883], [-3.187, 9.204, -4.881], [1.596, 6.443, -4.881], [-1.593, 6.443, -4.883], [3.189, 3.681, -4.883], [0.001, 3.681, -4.883], [0.0, 9.204, -2.917], [-3.188, 9.204, -2.917], [1.594, 6.443, -2.917], [-1.594, 6.443, -2.917], [3.188, 3.682, -2.917], [0.0, 3.682, -2.917], [1.594, 8.284, -2.277], [-1.594, 8.284, -2.277], [3.188, 5.522, -2.277], [0.0, 5.522, -2.277], [0.0, 0.0, -2.277], [1.594, 2.761, -2.277], [1.594, 8.284, -0.32], [-1.594, 8.284, -0.32], [3.188, 5.522, -0.32], [0.0, 5.522, -0.32], [0.0, 0.0, -0.32], [1.594, 2.761, -0.32], [0.0, 9.204, 0.32], [-3.188, 9.204, 0.32], [1.594, 6.443, 0.32], [-1.594, 6.443, 0.32], [3.188, 3.682, 0.32], [0.0, 3.682, 0.32], [0.0, 9.204, 2.277], [-3.188, 9.204, 2.277], [1.594, 6.443, 2.277], [-1.594, 6.443, 2.277], [3.188, 3.682, 2.277], [0.0, 3.682, 2.277], [1.594, 8.284, 2.917], [-1.594, 8.284, 2.917], [3.188, 5.522, 2.917], [0.0, 5.522, 2.917], [0.0, 0.0, 2.917], [1.594, 2.761, 2.917], [1.591, 8.286, 4.881], [-1.593, 8.286, 4.881], [3.189, 5.524, 4.881], [-0.001, 5.521, 4.881], [-0.001, -0.001, 4.881], [1.592, 2.763, 4.881], [-0.0, 9.206, 5.508], [-3.188, 9.205, 5.497], [1.594, 6.444, 5.497], [-1.595, 6.445, 5.497], [3.188, 3.683, 5.497], [-0.0, 3.683, 5.508], [-1.594, 6.445, 7.463], [1.593, 0.923, 7.464], [3.189, 3.684, 7.463], [1.594, 6.445, 7.463], [-0.001, 9.206, 7.483], [-0.001, 3.684, 7.483], [-1.603, 8.282, 8.084], [-0.0, 5.532, 8.083], [1.6, 2.76, 8.082], [-3.182, 5.522, 8.082], [-0.001, 0.009, 8.083], [3.181, 5.521, 8.085], [-1.61, 8.278, 10.066], [1.612, 2.756, 10.064], [0.0, 5.545, 10.066], [-3.171, 5.517, 10.064], [0.0, 0.022, 10.066], [3.173, 5.516, 10.067], [0.002, 9.208, 10.564], [0.002, 3.686, 10.563], [1.595, 0.926, 10.67], [-1.592, 6.446, 10.672], [1.595, 6.449, 10.67], [3.19, 3.684, 10.673], [0.014, 3.676, 12.673], [0.006, 9.187, 12.674], [-1.608, 6.462, 12.863], [1.592, 0.921, 12.858], [1.59, 6.442, 12.858], [3.176, 3.7, 12.864], [-1.231, 3.007, 14.95], [-3.58, 7.174, 14.951], [-1.234, 8.529, 14.954], [1.205, 4.414, 14.956], [-1.194, 5.751, 15.583], [1.164, 7.19, 15.573], [1.164, 1.667, 15.573], [3.589, 2.99, 15.584], [-0.015, 3.711, 17.437], [2.375, 5.092, 17.444], [-0.015, 9.233, 17.437], [-2.409, 7.853, 17.444], [2.376, 2.328, 18.224], [-0.018, 0.952, 18.224], [2.376, 7.851, 18.224], [-0.017, 6.474, 18.224], [1.18, 9.924, 19.985], [-1.211, 8.543, 19.982], [-1.211, 3.02, 19.982], [1.181, 4.401, 19.985]]}}, {"contact_face": "(100)", "contact_strains_percent": [-3.9, -4.9], "area_angstrom2": 61.6, "formula": "Ag55Ga63N63", "electron_barrier_eV": 3.04, "hole_barrier_eV": 0.11, "interface_energy_J_per_m2": 1.68, "rough_electron_barrier_at_the_opposite_face_eV": 0.81, "k_mesh": [6, 2, 1], "largest_force_eV_per_angstrom": 0.068, "relaxation_settled": true, "thickest_mixed_layer_angstrom": 0.0, "contact_atoms": 55, "contact_atoms_over_3.6_angstrom_from_the_semiconductors": 40, "structure_from_the_learned_potential": {"lattice_angstrom": [[4.783, 2.761, 0.0], [-7.971, 8.284, 0.0], [-1.369, 3.562, 39.098]], "species": ["Ag", "Ag", "Ag", "Ag", "Ag", "Ag", "Ag", "Ag", "Ag", "Ag", "Ag", "Ag", "Ag", "Ag", "Ag", "Ag", "Ga", "Ga", "Ga", "Ga", "Ga", "Ga", "Ga", "N", "N", "N", "N", "N", "N", "N", "Ga", "Ga", "Ga", "Ga", "Ga", "Ga", "Ga", "N", "N", "N", "N", "N", "N", "N", "Ga", "Ga", "Ga", "Ga", "Ga", "Ga", "Ga", "N", "N", "N", "N", "N", "N", "N", "Ga", "Ga", "Ga", "Ga", "Ga", "Ga", "Ga", "N", "N", "N", "N", "N", "N", "N", "Ga", "Ga", "Ga", "Ga", "Ga", "Ga", "Ga", "N", "N", "N", "N", "N", "N", "N", "Ga", "Ga", "Ga", "Ga", "Ga", "Ga", "Ga", "N", "N", "N", "N", "N", "N", "N", "Ga", "Ga", "Ga", "Ga", "Ga", "Ga", "Ga", "N", "N", "N", "N", "N", "N", "N", "Ga", "Ga", "Ga", "Ga", "Ga", "Ga", "Ga", "N", "N", "N", "N", "N", "N", "N", "Ga", "Ga", "Ga", "Ga", "Ga", "Ga", "Ga", "N", "N", "N", "N", "N", "N", "N", "Ag", "Ag", "Ag", "Ag", "Ag", "Ag", "Ag", "Ag", "Ag", "Ag", "Ag", "Ag", "Ag", "Ag", "Ag", "Ag", "Ag", "Ag", "Ag", "Ag", "Ag", "Ag", "Ag", "Ag", "Ag", "Ag", "Ag", "Ag", "Ag", "Ag", "Ag", "Ag", "Ag", "Ag", "Ag", "Ag", "Ag", "Ag", "Ag"], "cartesian_positions_angstrom": [[-1.802, 2.865, -15.288], [-3.203, 5.285, -15.289], [-0.811, 6.662, -15.293], [-4.591, 7.708, -15.281], [0.586, 4.248, -15.291], [-0.397, 0.45, -15.281], [1.988, 1.84, -15.277], [-2.194, 9.08, -15.279], [-1.319, 4.76, -13.079], [0.099, 2.348, -13.076], [-2.702, 7.191, -13.077], [-4.093, 9.623, -13.071], [-6.464, 8.206, -13.07], [1.077, 6.14, -13.097], [-5.074, 5.786, -13.078], [2.481, 3.753, -13.078], [-3.182, 5.522, -10.743], [-1.586, 2.758, -10.742], [-4.783, 8.279, -10.724], [4.783, 2.756, -10.722], [1.587, 2.751, -10.719], [-1.602, 8.276, -10.717], [-0.011, 5.512, -10.717], [-3.186, 3.678, -10.076], [-4.782, 6.44, -10.064], [3.191, 3.676, -10.064], [-6.377, 9.202, -10.052], [-3.187, 9.198, -10.052], [-0.002, 3.677, -10.047], [-1.595, 6.437, -10.047], [-3.186, 3.679, -8.094], [-4.781, 6.44, -8.088], [3.19, 3.679, -8.088], [0.0, 3.678, -8.082], [-1.594, 6.439, -8.082], [-3.188, 9.201, -8.082], [1.595, 0.917, -8.082], [0.003, 5.52, -7.47], [-1.596, 2.758, -7.47], [-1.593, 8.281, -7.468], [-4.782, 8.279, -7.468], [1.596, 2.758, -7.467], [4.782, 2.759, -7.468], [-3.189, 5.518, -7.47], [-4.782, 8.282, -5.501], [-3.188, 5.521, -5.503], [-1.593, 8.283, -5.502], [-1.594, 2.761, -5.503], [0.002, 5.522, -5.503], [0.0, -0.0, -5.501], [1.596, 2.761, -5.501], [-6.377, 9.203, -4.879], [-4.782, 6.441, -4.878], [-3.188, 9.203, -4.879], [-3.188, 3.68, -4.878], [-1.594, 6.441, -4.88], [3.189, 3.681, -4.878], [-0.0, 3.681, -4.88], [-6.377, 9.204, -2.917], [-4.783, 6.443, -2.917], [-3.188, 9.204, -2.917], [-3.188, 3.682, -2.917], [-1.594, 6.443, -2.917], [3.188, 3.682, -2.917], [0.0, 3.682, -2.917], [-4.783, 8.284, -2.277], [-3.188, 5.522, -2.277], [-1.594, 8.284, -2.277], [-1.594, 2.761, -2.277], [0.0, 5.522, -2.277], [0.0, 0.0, -2.277], [1.594, 2.761, -2.277], [-4.783, 8.284, -0.32], [-3.188, 5.522, -0.32], [-1.594, 8.284, -0.32], [-1.594, 2.761, -0.32], [0.0, 5.522, -0.32], [0.0, 0.0, -0.32], [1.594, 2.761, -0.32], [-6.377, 9.204, 0.32], [-4.783, 6.443, 0.32], [-3.188, 9.204, 0.32], [-3.188, 3.682, 0.32], [-1.594, 6.443, 0.32], [3.188, 3.682, 0.32], [0.0, 3.682, 0.32], [-6.377, 9.204, 2.277], [-4.783, 6.443, 2.277], [-3.188, 9.204, 2.277], [-3.188, 3.682, 2.277], [-1.594, 6.443, 2.277], [3.188, 3.682, 2.277], [0.0, 3.682, 2.277], [-4.783, 8.284, 2.917], [-3.188, 5.522, 2.917], [-1.594, 8.284, 2.917], [-1.594, 2.761, 2.917], [0.0, 5.522, 2.917], [0.0, 0.0, 2.917], [1.594, 2.761, 2.917], [-4.781, 8.286, 4.881], [-3.188, 5.525, 4.882], [-1.594, 8.286, 4.882], [-1.595, 2.763, 4.882], [0.002, 5.525, 4.881], [-0.0, 0.002, 4.882], [1.596, 2.764, 4.881], [-6.377, 9.206, 5.495], [-4.783, 6.445, 5.498], [-3.188, 9.205, 5.501], [-3.189, 3.685, 5.501], [-1.594, 6.444, 5.498], [3.189, 3.684, 5.503], [-0.0, 3.683, 5.496], [1.594, 0.924, 7.469], [-0.0, 3.683, 7.47], [-4.784, 6.448, 7.473], [-1.593, 6.444, 7.474], [-3.189, 3.686, 7.479], [-3.187, 9.206, 7.48], [3.189, 3.686, 7.482], [1.59, 2.762, 8.077], [-0.0, 5.521, 8.078], [-7.968, 8.286, 8.078], [-3.191, 5.53, 8.078], [-4.787, 8.288, 8.077], [-1.591, 8.283, 8.079], [-1.594, 2.768, 8.081], [1.588, 2.76, 10.067], [0.002, 5.516, 10.068], [-3.192, 5.539, 10.07], [-4.79, 8.292, 10.068], [-7.961, 8.286, 10.071], [-1.583, 8.278, 10.071], [-1.592, 2.775, 10.075], [3.188, 3.685, 10.591], [-3.183, 9.2, 10.604], [-3.194, 3.694, 10.612], [-1.589, 6.438, 10.636], [-4.787, 6.455, 10.641], [0.003, 3.682, 10.654], [1.593, 0.926, 10.654], [3.191, 3.691, 12.738], [-3.095, 9.073, 12.758], [-3.315, 3.852, 12.768], [-1.516, 6.257, 12.818], [-4.882, 6.647, 12.826], [0.058, 3.617, 12.86], [1.551, 1.005, 12.862], [-0.801, 7.808, 15.052], [-1.781, 4.013, 15.065], [-4.579, 8.837, 15.069], [-6.951, 7.474, 15.078], [1.986, 2.971, 15.084], [-0.374, 1.605, 15.089], [-3.189, 6.417, 15.072], [0.585, 5.388, 15.08], [-1.296, 5.915, 17.273], [-2.684, 8.328, 17.263], [3.896, 2.458, 17.253], [2.5, 4.875, 17.254], [-3.68, 4.522, 17.264], [-5.069, 6.935, 17.273], [1.509, 1.074, 17.282], [0.105, 3.499, 17.283], [-0.788, 7.807, 19.451], [-6.965, 7.462, 19.447], [-0.388, 1.595, 19.447], [-1.784, 4.011, 19.452], [-3.178, 6.426, 19.451], [-4.571, 8.844, 19.449], [2.007, 2.979, 19.448], [0.609, 5.393, 19.45], [-5.07, 6.946, 21.629], [1.508, 1.082, 21.629], [0.117, 3.498, 21.634], [-1.28, 5.911, 21.635], [-2.679, 8.326, 21.633], [3.9, 2.461, 21.634], [2.509, 4.877, 21.637], [-3.671, 4.53, 21.634]]}, "structure_relaxed_in_r2scan": {"lattice_angstrom": [[4.783, 2.761, 0.0], [-7.971, 8.284, 0.0], [-1.389, 3.551, 39.035]], "species": ["Ag", "Ag", "Ag", "Ag", "Ag", "Ag", "Ag", "Ag", "Ag", "Ag", "Ag", "Ag", "Ag", "Ag", "Ag", "Ag", "Ga", "Ga", "Ga", "Ga", "Ga", "Ga", "Ga", "N", "N", "N", "N", "N", "N", "N", "Ga", "Ga", "Ga", "Ga", "Ga", "Ga", "Ga", "N", "N", "N", "N", "N", "N", "N", "Ga", "Ga", "Ga", "Ga", "Ga", "Ga", "Ga", "N", "N", "N", "N", "N", "N", "N", "Ga", "Ga", "Ga", "Ga", "Ga", "Ga", "Ga", "N", "N", "N", "N", "N", "N", "N", "Ga", "Ga", "Ga", "Ga", "Ga", "Ga", "Ga", "N", "N", "N", "N", "N", "N", "N", "Ga", "Ga", "Ga", "Ga", "Ga", "Ga", "Ga", "N", "N", "N", "N", "N", "N", "N", "Ga", "Ga", "Ga", "Ga", "Ga", "Ga", "Ga", "N", "N", "N", "N", "N", "N", "N", "Ga", "Ga", "Ga", "Ga", "Ga", "Ga", "Ga", "N", "N", "N", "N", "N", "N", "N", "Ga", "Ga", "Ga", "Ga", "Ga", "Ga", "Ga", "N", "N", "N", "N", "N", "N", "N", "Ag", "Ag", "Ag", "Ag", "Ag", "Ag", "Ag", "Ag", "Ag", "Ag", "Ag", "Ag", "Ag", "Ag", "Ag", "Ag", "Ag", "Ag", "Ag", "Ag", "Ag", "Ag", "Ag", "Ag", "Ag", "Ag", "Ag", "Ag", "Ag", "Ag", "Ag", "Ag", "Ag", "Ag", "Ag", "Ag", "Ag", "Ag", "Ag"], "cartesian_positions_angstrom": [[-1.788, 2.871, -15.264], [-3.187, 5.296, -15.266], [-0.794, 6.666, -15.276], [-4.58, 7.724, -15.267], [0.594, 4.261, -15.274], [-0.383, 0.452, -15.265], [1.993, 1.856, -15.27], [-2.177, 9.081, -15.271], [-1.306, 4.764, -13.045], [0.105, 2.356, -13.052], [-2.685, 7.191, -13.054], [-4.072, 9.619, -13.064], [-6.457, 8.229, -13.062], [1.093, 6.158, -13.085], [-5.067, 5.814, -13.077], [2.498, 3.752, -13.078], [-3.186, 5.518, -10.767], [-1.591, 2.758, -10.765], [-4.787, 8.276, -10.744], [4.78, 2.755, -10.743], [1.583, 2.75, -10.724], [-1.604, 8.272, -10.722], [-0.014, 5.509, -10.714], [-3.187, 3.678, -10.077], [-4.782, 6.438, -10.07], [3.188, 3.678, -10.071], [-6.38, 9.199, -10.056], [-3.192, 9.198, -10.058], [-0.006, 3.674, -10.047], [-1.601, 6.435, -10.048], [-3.189, 3.679, -8.1], [-4.783, 6.438, -8.097], [3.186, 3.68, -8.097], [-0.004, 3.676, -8.086], [-1.6, 6.439, -8.087], [-3.193, 9.202, -8.091], [1.592, 0.915, -8.09], [-0.0, 5.52, -7.472], [-1.6, 2.757, -7.47], [-1.597, 8.282, -7.471], [-4.785, 8.278, -7.47], [1.594, 2.757, -7.47], [4.778, 2.759, -7.47], [-3.193, 5.517, -7.47], [-4.784, 8.281, -5.503], [-3.19, 5.52, -5.503], [-1.595, 8.283, -5.504], [-1.596, 2.76, -5.503], [-0.0, 5.521, -5.504], [-0.002, -0.001, -5.503], [1.594, 2.759, -5.503], [-6.378, 9.202, -4.883], [-4.783, 6.441, -4.882], [-3.19, 9.203, -4.883], [-3.19, 3.68, -4.882], [-1.595, 6.441, -4.884], [3.187, 3.681, -4.882], [-0.001, 3.68, -4.884], [-6.377, 9.204, -2.917], [-4.783, 6.443, -2.917], [-3.188, 9.204, -2.917], [-3.188, 3.682, -2.917], [-1.594, 6.443, -2.917], [3.188, 3.682, -2.917], [0.0, 3.682, -2.917], [-4.783, 8.284, -2.277], [-3.188, 5.522, -2.277], [-1.594, 8.284, -2.277], [-1.594, 2.761, -2.277], [0.0, 5.522, -2.277], [0.0, 0.0, -2.277], [1.594, 2.761, -2.277], [-4.783, 8.284, -0.32], [-3.188, 5.522, -0.32], [-1.594, 8.284, -0.32], [-1.594, 2.761, -0.32], [0.0, 5.522, -0.32], [0.0, 0.0, -0.32], [1.594, 2.761, -0.32], [-6.377, 9.204, 0.32], [-4.783, 6.443, 0.32], [-3.188, 9.204, 0.32], [-3.188, 3.682, 0.32], [-1.594, 6.443, 0.32], [3.188, 3.682, 0.32], [0.0, 3.682, 0.32], [-6.377, 9.204, 2.277], [-4.783, 6.443, 2.277], [-3.188, 9.204, 2.277], [-3.188, 3.682, 2.277], [-1.594, 6.443, 2.277], [3.188, 3.682, 2.277], [0.0, 3.682, 2.277], [-4.783, 8.284, 2.917], [-3.188, 5.522, 2.917], [-1.594, 8.284, 2.917], [-1.594, 2.761, 2.917], [0.0, 5.522, 2.917], [0.0, 0.0, 2.917], [1.594, 2.761, 2.917], [-4.782, 8.286, 4.882], [-3.188, 5.524, 4.883], [-1.594, 8.285, 4.883], [-1.595, 2.762, 4.884], [0.001, 5.524, 4.882], [-0.001, 0.001, 4.884], [1.596, 2.764, 4.883], [-6.376, 9.206, 5.502], [-4.782, 6.445, 5.503], [-3.188, 9.205, 5.506], [-3.188, 3.684, 5.506], [-1.593, 6.444, 5.504], [3.189, 3.683, 5.51], [-0.0, 3.683, 5.503], [1.593, 0.923, 7.469], [-0.0, 3.682, 7.47], [-4.783, 6.448, 7.471], [-1.591, 6.443, 7.472], [-3.188, 3.685, 7.476], [-3.187, 9.206, 7.477], [3.189, 3.685, 7.483], [1.591, 2.761, 8.09], [0.002, 5.521, 8.091], [-7.966, 8.285, 8.093], [-3.189, 5.53, 8.089], [-4.785, 8.288, 8.09], [-1.59, 8.283, 8.089], [-1.594, 2.768, 8.095], [1.588, 2.76, 10.071], [0.006, 5.518, 10.073], [-3.19, 5.54, 10.07], [-4.788, 8.295, 10.072], [-7.961, 8.283, 10.08], [-1.582, 8.278, 10.072], [-1.594, 2.777, 10.083], [3.189, 3.686, 10.606], [-3.181, 9.199, 10.632], [-3.192, 3.697, 10.639], [-1.588, 6.44, 10.653], [-4.784, 6.455, 10.656], [0.003, 3.683, 10.674], [1.594, 0.926, 10.674], [3.187, 3.693, 12.744], [-3.046, 8.964, 12.775], [-3.382, 3.957, 12.781], [-1.481, 6.196, 12.819], [-4.923, 6.685, 12.825], [0.065, 3.587, 12.867], [1.537, 1.007, 12.87], [-0.792, 7.804, 15.012], [-1.78, 4.015, 15.035], [-4.586, 8.844, 15.052], [-6.95, 7.473, 15.051], [1.988, 2.973, 15.08], [-0.369, 1.61, 15.078], [-3.188, 6.427, 15.027], [0.589, 5.381, 15.052], [-1.298, 5.918, 17.228], [-2.684, 8.33, 17.214], [3.9, 2.462, 17.231], [2.501, 4.877, 17.231], [-3.678, 4.523, 17.216], [-5.067, 6.936, 17.234], [1.512, 1.076, 17.254], [0.104, 3.502, 17.251], [-0.789, 7.806, 19.409], [-6.962, 7.462, 19.413], [-0.386, 1.598, 19.417], [-1.785, 4.016, 19.414], [-3.18, 6.427, 19.41], [-4.569, 8.844, 19.414], [2.006, 2.98, 19.416], [0.607, 5.396, 19.413], [-5.071, 6.943, 21.598], [1.508, 1.077, 21.599], [0.115, 3.496, 21.601], [-1.285, 5.912, 21.602], [-2.683, 8.327, 21.6], [3.897, 2.462, 21.6], [2.505, 4.878, 21.601], [-3.676, 4.53, 21.6]]}}, {"contact_face": "(111)", "contact_strains_percent": [-4.9, -4.9], "area_angstrom2": 26.4, "formula": "Ag23Ga27N27", "electron_barrier_eV": 3.11, "hole_barrier_eV": 0.05, "interface_energy_J_per_m2": 1.61, "rough_electron_barrier_at_the_opposite_face_eV": 0.88, "k_mesh": [6, 6, 1], "largest_force_eV_per_angstrom": 0.028, "relaxation_settled": true, "thickest_mixed_layer_angstrom": 0.0, "contact_atoms": 23, "contact_atoms_over_3.6_angstrom_from_the_semiconductors": 16, "structure_from_the_learned_potential": {"lattice_angstrom": [[4.783, 2.761, 0.0], [-4.783, 2.761, 0.0], [0.004, -2.039, 38.397]], "species": ["Ag", "Ag", "Ag", "Ag", "Ag", "Ag", "Ag", "Ag", "Ga", "Ga", "Ga", "N", "N", "N", "Ga", "Ga", "Ga", "N", "N", "N", "Ga", "Ga", "Ga", "N", "N", "N", "Ga", "Ga", "Ga", "N", "N", "N", "Ga", "Ga", "Ga", "N", "N", "N", "Ga", "Ga", "Ga", "N", "N", "N", "Ga", "Ga", "Ga", "N", "N", "N", "Ga", "Ga", "Ga", "N", "N", "N", "Ga", "Ga", "Ga", "N", "N", "N", "Ag", "Ag", "Ag", "Ag", "Ag", "Ag", "Ag", "Ag", "Ag", "Ag", "Ag", "Ag", "Ag", "Ag", "Ag"], "cartesian_positions_angstrom": [[0.01, 2.76, -15.702], [2.394, 4.136, -15.702], [2.394, 1.384, -15.702], [0.005, -0.001, -15.634], [-1.59, 2.761, -13.292], [3.19, 2.75, -13.134], [0.81, 4.146, -13.132], [0.792, 1.386, -13.134], [4.784, 2.757, -10.744], [1.596, 2.757, -10.738], [-1.592, 2.757, -10.686], [0.005, 3.68, -10.06], [1.591, 0.918, -10.06], [3.19, 3.672, -10.059], [0.004, 3.68, -8.087], [1.591, 0.919, -8.087], [3.189, 3.675, -8.087], [-1.594, 2.758, -7.473], [1.594, 2.758, -7.467], [-0.0, -0.004, -7.467], [-1.593, 2.76, -5.504], [0.001, -0.001, -5.501], [1.595, 2.76, -5.502], [-3.188, 3.68, -4.878], [3.188, 3.68, -4.878], [-0.0, 3.68, -4.878], [-3.188, 3.682, -2.917], [3.188, 3.682, -2.917], [0.0, 3.682, -2.917], [-1.594, 2.761, -2.277], [0.0, 0.0, -2.277], [1.594, 2.761, -2.277], [-1.594, 2.761, -0.32], [0.0, 0.0, -0.32], [1.594, 2.761, -0.32], [-3.188, 3.682, 0.32], [3.188, 3.682, 0.32], [0.0, 3.682, 0.32], [-3.188, 3.682, 2.277], [3.188, 3.682, 2.277], [0.0, 3.682, 2.277], [-1.594, 2.761, 2.917], [0.0, 0.0, 2.917], [1.594, 2.761, 2.917], [-1.594, 2.764, 4.882], [0.001, 0.002, 4.882], [1.595, 2.764, 4.882], [-3.189, 3.684, 5.502], [3.19, 3.684, 5.501], [-0.001, 3.683, 5.5], [-0.001, 3.685, 7.474], [-1.593, 0.924, 7.475], [-3.188, 3.684, 7.477], [1.593, 2.765, 8.075], [-0.001, 0.002, 8.08], [-1.594, 2.764, 8.081], [1.595, 2.768, 10.064], [-4.782, 2.763, 10.074], [-1.592, 2.764, 10.076], [1.594, 0.927, 10.621], [-1.594, 0.922, 10.632], [0.001, 3.684, 10.635], [1.586, 1.02, 12.785], [3.194, 3.639, 12.806], [-0.004, 3.65, 12.811], [1.605, 3.482, 15.161], [-0.772, 2.126, 15.177], [-0.798, 4.888, 15.188], [-3.175, 3.466, 15.43], [3.201, 3.489, 17.695], [0.805, 4.857, 17.774], [0.807, 2.113, 17.772], [-1.571, 3.487, 17.776], [1.607, 3.483, 20.234], [-0.784, 4.864, 20.235], [-0.784, 2.103, 20.235], [-3.176, 3.483, 20.233]]}, "structure_relaxed_in_r2scan": {"lattice_angstrom": [[4.783, 2.761, 0.0], [-4.783, 2.761, 0.0], [0.033, -2.035, 38.386]], "species": ["Ag", "Ag", "Ag", "Ag", "Ag", "Ag", "Ag", "Ag", "Ga", "Ga", "Ga", "N", "N", "N", "Ga", "Ga", "Ga", "N", "N", "N", "Ga", "Ga", "Ga", "N", "N", "N", "Ga", "Ga", "Ga", "N", "N", "N", "Ga", "Ga", "Ga", "N", "N", "N", "Ga", "Ga", "Ga", "N", "N", "N", "Ga", "Ga", "Ga", "N", "N", "N", "Ga", "Ga", "Ga", "N", "N", "N", "Ga", "Ga", "Ga", "N", "N", "N", "Ag", "Ag", "Ag", "Ag", "Ag", "Ag", "Ag", "Ag", "Ag", "Ag", "Ag", "Ag", "Ag", "Ag", "Ag"], "cartesian_positions_angstrom": [[0.002, 2.76, -15.717], [2.388, 4.137, -15.706], [2.39, 1.385, -15.705], [0.002, -0.001, -15.641], [-1.58, 2.761, -13.298], [3.202, 2.758, -13.12], [0.815, 4.14, -13.126], [0.809, 1.381, -13.126], [4.784, 2.754, -10.755], [1.595, 2.754, -10.756], [-1.593, 2.754, -10.674], [0.007, 3.68, -10.06], [1.589, 0.919, -10.06], [3.19, 3.67, -10.06], [0.006, 3.684, -8.091], [1.59, 0.923, -8.091], [3.189, 3.675, -8.091], [-1.594, 2.761, -7.478], [1.595, 2.761, -7.467], [0.001, -0.0, -7.466], [-1.594, 2.761, -5.507], [0.0, -0.001, -5.501], [1.595, 2.761, -5.501], [-3.188, 3.681, -4.883], [3.189, 3.682, -4.883], [-0.001, 3.68, -4.883], [-3.188, 3.682, -2.917], [3.188, 3.682, -2.917], [0.0, 3.682, -2.917], [-1.594, 2.761, -2.277], [0.0, 0.0, -2.277], [1.594, 2.761, -2.277], [-1.594, 2.761, -0.32], [0.0, 0.0, -0.32], [1.594, 2.761, -0.32], [-3.188, 3.682, 0.32], [3.188, 3.682, 0.32], [0.0, 3.682, 0.32], [-3.188, 3.682, 2.277], [3.188, 3.682, 2.277], [0.0, 3.682, 2.277], [-1.594, 2.761, 2.917], [0.0, 0.0, 2.917], [1.594, 2.761, 2.917], [-1.594, 2.762, 4.881], [0.0, 0.001, 4.881], [1.595, 2.762, 4.882], [-3.188, 3.682, 5.503], [3.189, 3.682, 5.502], [0.0, 3.682, 5.502], [-0.0, 3.681, 7.469], [-1.592, 0.92, 7.47], [-3.187, 3.68, 7.471], [1.595, 2.762, 8.083], [0.001, -0.0, 8.088], [-1.593, 2.761, 8.088], [1.596, 2.766, 10.061], [-4.78, 2.764, 10.07], [-1.594, 2.765, 10.071], [1.595, 0.925, 10.637], [-1.593, 0.922, 10.642], [0.002, 3.683, 10.644], [1.586, 1.027, 12.797], [3.199, 3.626, 12.804], [-0.005, 3.634, 12.806], [1.6, 3.492, 15.165], [-0.777, 2.131, 15.173], [-0.801, 4.89, 15.178], [-3.181, 3.481, 15.444], [3.197, 3.493, 17.68], [0.8, 4.863, 17.775], [0.802, 2.119, 17.776], [-1.577, 3.491, 17.777], [1.614, 3.487, 20.234], [-0.778, 4.87, 20.228], [-0.778, 2.109, 20.228], [-3.169, 3.486, 20.228]]}}], "notes_on_the_results": {"notes": ["at hole barriers under 0.55 eV the Fermi level is inside r²SCAN's own valence band, whose holes may hold the barrier up"]}, "run_times": ["structure search with the learned potential PET-MAD, 6 runs (77 to 181 atoms): 356 to 969 s each on 16 vCPUs (AMD EPYC).", "r²SCAN relaxation in our DFT code, 4 runs (77 to 181 atoms): 131 to 782 s each on 16 vCPUs (AMD EPYC, Intel Xeon).", "r²SCAN single point in our DFT code (178 atoms): 1,416 s on 16 vCPUs (AMD EPYC).", "r²SCAN single point in our DFT code, 3 runs (77 to 181 atoms): 87 to 366 s each on 16 vCPUs (AMD EPYC, Intel Xeon)."]}